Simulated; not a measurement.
{"formula": "C19H13BrO3S", "space_group": "P-1", "property": "point defect", "of": {"defect": "N on O's site", "site": ["O", "2i", 0.2828, 0.7166, 0.0065]}, "method": {"name": "r²SCAN+rVV10 supercell at one k-point, searched from several starting structures in PBEsol, corrected for its size, and set against HSE06's band edges", "program": "VASP 6.6.1, with our DFT code for the band edges and the permittivity, and pydefect 0.10.1 for the correction", "known_error": "Twenty-four acceptors' levels were 0.26 eV from measured ones on average, and mostly too deep; formation energies were 0.5 eV off for Schottky and Frenkel pairs, nearly all in halides, and a like calculation of neutral oxygen vacancies was 0.8 eV off."}, "notes": ["Charges from +1 to −1 were calculated, in a supercell of 148 atoms whose images lie 11.6 Å apart. There, at one mean-value k-point, away from Γ, VASP relaxed 13 defect structures with PBEsol, and then, with r²SCAN+rVV10, the best at each charge that the defect held. A relaxation stops, often at its first step in the second functional, once it is predicted to gain under 4 meV more in the first or 8 meV in the second, and that gain is counted. One that runs out of steps may have up to 50 meV left. The size correction (after Kumagai and Oba) uses a static permittivity of 2.8 to 3.9 by axis. Of three sites it is on the one that is lowest at a charge of −1, by 1.96 and 1.99 eV in PBEsol. Its other charges were started only there, and on another site its levels may differ.", "The remaining notes are on the crystal's structure and ground state.", "In a crystal of molecules, the gap in r²SCAN+rVV10 was typically 35 to 45% narrower than by G₀W₀ in our tests."], "caution": "Some of these results are doubtful; see the notes after them.", "structure": {"cell": {"a": 6.767, "b": 10.85, "c": 11.089, "alpha": 109.08, "beta": 103.18, "gamma": 91.89}, "sites": [["C", "2i", 0.0184, 0.2287, 0.4026], ["C", "2i", 0.1022, 0.1244, 0.4335], ["C", "2i", 0.1275, 0.3526, 0.4481], ["C", "2i", 0.1948, 0.1844, 0.9051], ["C", "2i", 0.1905, 0.3677, 0.8227], ["C", "2i", 0.2157, 0.1342, 0.0056], ["C", "2i", 0.2141, 0.321, 0.9301], ["C", "2i", 0.2123, 0.4989, 0.8425], ["C", "2i", 0.2583, 0.221, 0.1365], ["C", "2i", 0.2572, 0.4096, 0.064], ["C", "2i", 0.2566, 0.5835, 0.973], ["C", "2i", 0.2795, 0.355, 0.1649], ["C", "2i", 0.2762, 0.5469, 0.0838], ["C", "2i", 0.3023, 0.1442, 0.5092], ["C", "2i", 0.3134, 0.6715, 0.1922], ["C", "2i", 0.3176, 0.7694, 0.1388], ["C", "2i", 0.3264, 0.3724, 0.5253], ["C", "2i", 0.3493, 0.9142, 0.1909], ["C", "2i", 0.4138, 0.2677, 0.554], ["H", "2i", 0.0165, 0.0281, 0.398], ["H", "2i", 0.062, 0.4322, 0.4211], ["H", "2i", 0.1632, 0.119, 0.8033], ["H", "2i", 0.1528, 0.2964, 0.7235], ["H", "2i", 0.1988, 0.0288, 0.9835], ["H", "2i", 0.1953, 0.5376, 0.7628], ["H", "2i", 0.2023, 0.9538, 0.1872], ["H", "2i", 0.2741, 0.1829, 0.2169], ["H", "2i", 0.3099, 0.4197, 0.2661], ["H", "2i", 0.37, 0.0618, 0.5292], ["H", "2i", 0.4128, 0.4686, 0.5603], ["H", "2i", 0.4265, 0.9481, 0.1293], ["H", "2i", 0.4397, 0.9528, 0.2924], ["O", "2i", 0.228, 0.602, 0.3802], ["O", "2i", 0.2526, 0.8382, 0.402], ["O", "2i", 0.2828, 0.7166, 0.0065], ["S", "2i", 0.3256, 0.7112, 0.3598], ["Br", "2i", 0.2482, 0.7976, 0.7089]], "relaxed_in": "r²SCAN+rVV10", "starting_structure": "a measured one from the Crystallography Open Database"}, "values": {"host_band_gap_eV": 3.52, "stable_charges": [0, -1], "transition_levels": [{"charges": "0/-1", "above_valence_band_eV": 1.49, "below_conduction_band_eV": 2.03}], "formation_energy_with_fermi_level_at_valence_band_top_eV": {"+1": 2.34, "0": 1.75, "-1": 3.25}, "formation_energy_with_fermi_level_in_mid_gap_eV": 1.49, "growth_for_these_energies": {"chemical_potentials_from_elements_at_0_K_eV": {"N": -1.58, "O": -2.59}, "in_equilibrium_with": ["the phases into which the crystal would decompose, in its place", "elemental C", "solid CH₄ from the Materials Project", "solid (H₃O)Br·2H₂O from the Materials Project", "solid NH₄Br from the Materials Project", "solid (H₃O)Br·3H₂O from the Materials Project"]}, "unpaired_electrons": {"0": 1, "-1": 0}, "capture_of_a_carrier": {"charge_before": 0, "captures": "electron", "zero_phonon_line_eV": 2.03, "relaxation_energy_eV": 0.23, "mean_phonon_energy_meV": 119, "huang_rhys_factor": null, "classical_barrier_to_nonradiative_capture_eV": 3.52, "emission_peak_if_radiative_eV": 1.8, "emission_width_at_300_K_eV": 0.39}}, "ground_state": {"method": "r²SCAN+rVV10", "program": "our DFT code", "energy_above_hull_meV_per_atom": 237, "magnetic_order": "none"}, "notes_on_the_results": {"notes": ["Aligned by the mean electrostatic potential, HSE06's valence-band top lies 0.29 eV below r²SCAN+rVV10's, and its conduction-band bottom 0.35 eV above r²SCAN+rVV10's, whose gap is 2.88 eV with the supercell's settings. Unless it is said below, a deep level stays put while those edges move, so its depth changes by that edge's shift.", "At a charge of −1, it has 2 C at 1.33 to 1.37 Å, where O had 2 C at 1.36 Å. At a charge of 0, with one unpaired electron and 62% of the atoms' spin on five C, it has 2 C at 1.32 to 1.37 Å, where O had 2 C at 1.36 Å.", "By these energies the crystal can't form from Br₂, H₂ and O₂ at 1000 K and 1 bar (−1.08 eV for Br, −0.71 eV for H and −1.10 eV for O), so, of the growths that its competing phases allow, the one that needs the least of those gases is taken, whether or not it is the best. These energies put the crystal 237 meV per atom above its competing phases of other formulas, so it is taken as level with them, which narrows the chemical potentials' range or fixes them.", "At a charge of 0 the defect can capture an electron from the conduction-band bottom, which frees 2.03 eV. The atoms then move, by 2.8 amu^½ Å in mass-weighted distance, and give 0.23 eV to phonons, so the emission peaks at 1.80 eV. Of that relaxation, 0.04 eV is the correction for the cell's size, mostly for the ions' polarisation beyond it. The motion and its forces are only those within the cell. By the forces that set off that motion, the phonons' mean energy is 119 meV, and so the Huang–Rhys factor is 1.9. That makes the band 0.39 eV wide at half its height in the cold, and 0.39 eV at 300 K. The two states' parabolas cross 3.5 eV up, which is the classical barrier to capture without light. Any error in HSE06's gap passes into these energies. Stiff modes rule the phonons' mean energy, and far softer ones the atoms' motion, so that Huang–Rhys factor can't be trusted. The electron is taken from its band's edge, though by this method it first traps itself in this crystal, by perhaps 0.21 eV, which would lower the zero-phonon line by as much. In our tests in GaN, this method's emission peaks were 0.15 to 0.9 eV too low.", "With the Fermi level less than 0.27 eV below the conduction-band bottom its energy is below zero, so it would form until it had pushed the Fermi level back. No growth is in equilibrium with so unstable a crystal. Its own atoms' chemical potentials are on average 0.24 eV higher than those that are used, and one element's may be many times that, which would shift the formation energies, but not the levels.", "At a charge of +1, where it isn't stable, the last carriers may be the band's own, which only so small a cell holds near the defect. Only the nearest neighbours are listed, so longer bonds may be left out. HSE06 often makes so wide a gap too narrow, by a few tenths of an eV or, in the widest, by over 2 eV, so levels may lie further from one edge or both than is given, and one just inside the true gap may be missed. The edges' error also passes into the formation energies of charged states, and of those with a shallow or localised carrier."]}, "run_times": {"this_property": ["Our DFT code, r²SCAN single point, 2 runs (74 atoms): 19 s (16 k-points) and 40 s (60 k-points) on 16 vCPUs (Intel Xeon).", "Our DFT code, r²SCAN single point with band energies, 3 runs (74 atoms): from 35 s (16 k-points, bands at 15 k-points) to 62 s (16 k-points, bands at 77 k-points) on 16 vCPUs (Intel Xeon), summing to 2.3 min.", "Our DFT code, HSE06 single point with band energies (74 atoms, 12 k-points, bands at 1 k-point): 4.8 min on 32 vCPUs (Intel Xeon).", "Our DFT code, r²SCAN DFPT Γ-point phonons, permittivity and Born charges with their ground state (74 atoms, 36 k-points, further k-points of its own for the field's response): 12 min on 16 vCPUs (Intel Xeon).", "pydefect, finite-size charge corrections, 14 runs: 2 to 3 s each on 4 vCPUs, summing to 36 s.", "Its runs, timed or not, include those on the perfect crystal, and any on an element, but not those behind its hull of competing phases."]}}